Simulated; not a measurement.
{"formula": "Ca3Y3MnS8", "space_group": "R-3m", "property": "magnetic ground state among collinear orders", "method": {"name": "r²SCAN", "program": "dft", "known_error": "On metals of V to Ni other than oxides and halides in our tests, it told rightly whether a magnet has a net moment or is an antiferromagnet in 82 of 96, made strong magnets' net moments 14% too large on average, and gave moments to 13 of 22 that have no magnetic order. Its competing phases and elements may have used any of our builds. Put on one zero, their energies agreed within 0.13 meV per atom in nine of ten, but about one magnetic run in fifty ended in another state."}, "notes": ["The moments are spins alone, and a site's is that within a sphere whose radius is about 0.4 of its atom's shortest bond.", "A label such as S2 counts that element's sites, in the structure's order.", "Plain r²SCAN's moments in the antiferromagnetic metals that we tested were about right where the measured ones are large, but 1 to 2 μB too high where those are about 2 μB or less. Plain r²SCAN also gives moments, small or large, to many metals that have no magnetic order.", "Without a U, r²SCAN can turn an insulating sulfide or selenide with moments into a metal, as r²SCAN did GaV₄S₈ in our tests, though most such metals had no gap in HSE06 either."], "caution": "Some of these results are doubtful; see the notes after them.", "structure": {"cell": {"a": 7.824, "c": 19.51}, "sites": [["Ca", "9d", 0.5, 0, 0.5], ["Y", "9e", 0.5, 0, 0], ["Mn", "3a", 0, 0, 0], ["S", "6c", 0, 0, 0.252], ["S", "18h", 0.1617, 0.8383, 0.0774]], "relaxed_in": "r²SCAN", "starting_structure": "a calculated one from the Alexandria database"}, "values": {"magnetic_order": "antiferromagnetic", "kind_of_order_is_decided_in_this_method": false, "net_moment_μB_per_formula_unit": 0.0, "site_moments_μB": {"Mn": [4.42, -4.42], "S2": [0.03, -0.03]}, "list_of_orders": [{"order": "the ground state's order (spins opposed in none of the Mn–Mn pairs at 7.82 Å and all at 7.92 Å)", "energy_meV_per_magnetic_atom": -1.0}, {"order": "spins opposed in 2/3 of the Mn–Mn pairs at 7.82 Å and 1/3 at 7.92 Å", "energy_meV_per_magnetic_atom": 0.0}, {"order": "parallel spins", "energy_meV_per_magnetic_atom": 0}, {"order": "spins opposed in 2/3 of the Mn–Mn pairs at 7.82 Å and 2/3 at 7.92 Å", "energy_meV_per_magnetic_atom": 1.0}]}, "ground_state": {"method": "r²SCAN", "program": "dft", "energy_above_hull_meV_per_atom": 53}, "notes_on_the_results": {"notes": ["By their coarse meshes of k-points, the list's energies can be several meV off.", "The magnetic order is undecided, since the lowest states are too close to rank with confidence. One of them has a net moment of 4.9 μB per formula unit, and the values are for another. Spins are parallel out to 7.82 Å, and opposed in all of the Mn–Mn pairs at 7.92 Å and in all at 11.13 Å. The spins form alternating (001) layers, 6.5 Å apart. With its spins parallel, the net moment is 4.91 μB per formula unit, which counts the spin outside the spheres too.", "This is the lowest state found from six collinear starts. The list's distances and energies, per Mn, are from rougher runs with fewer k-points, on the structure relaxed from parallel spins. With the full k-points, and relaxed only where that promised a gain, this state lies 2.7 meV per Mn below parallel spins. Relaxing this order promised next to no gain, so its structure is the one to which the parallel start relaxed.", "The ground state's Fermi level lies about 0.5 eV above a gap of about 0.8 eV, with 2 electrons between them for every 30 atoms."]}}